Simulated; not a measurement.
{"formula": "Y2OSe2", "space_group": "Ibam", "property": "elastic stiffness", "method": {"name": "r²SCAN, from the stresses under strains of about 1% with the atoms relaxed, at 0 K", "program": "dft", "known_error": "In our tests of r²SCAN on semiconductors and insulators without moments, the bulk modulus was typically 6% from the measured one (167 crystals), and the shear modulus 4%, mostly too high (57)."}, "notes": ["The constants are the independent ones, in Voigt's notation, with x along a and y in the plane of a and b.", "The first three moduli are a polycrystal's, as Hill's means of Reuss's and Voigt's bounds, and they give the sound speeds and the Debye temperature. The hydrostatic bulk modulus is a single crystal's, in the limit of zero pressure. The minimum conductivity is Cahill's estimate of what vibrations alone would carry in the same solid fully disordered, at high temperature, and isn't the crystal's.", "An elastically stable crystal can still have unstable vibrations."], "caution": "The crystal's structure or ground state is in some doubt; see the notes after the results.", "values": {"bulk_modulus_GPa": 86.5, "shear_modulus_GPa": 37.8, "young_modulus_GPa": 99.1, "poisson_ratio": 0.31, "elastically_stable": true, "elastic_constants_GPa": {"C11": 109, "C12": 77.9, "C13": 52.1, "C22": 180, "C23": 47.1, "C33": 152, "C44": 29.4, "C55": 49.1, "C66": 32.4}, "density_g_per_cm3": 5.48, "hydrostatic_bulk_modulus_GPa": 84.6, "bulk_modulus_bounds_GPa": [84.6, 88.3], "shear_modulus_bounds_GPa": [35.9, 39.7], "universal_anisotropy_index": 0.58, "bulk_over_shear_modulus": 2.29, "young_moduli_along_x_y_z_GPa": [67.6, 124, 126], "linear_compressibilities_along_x_y_z_per_TPa": [5.91, 1.96, 3.95], "longitudinal_sound_speed_km_per_s": 5.0, "transverse_sound_speed_km_per_s": 2.63, "mean_sound_speed_km_per_s": 2.94, "debye_temperature_K": 315, "minimum_lattice_thermal_conductivity_W_per_m_K": 0.74}, "structure": {"cell": {"a": 6.775, "b": 11.009, "c": 5.717}, "sites": [["Y", "8j", 0.205, 0.0991, 0], ["O", "4a", 0, 0, 0.25], ["Se", "8j", 0.1436, 0.3549, 0]], "relaxed_in": "r²SCAN", "starting_structure": "a calculated one from the Alexandria database"}, "ground_state": {"method": "r²SCAN", "program": "dft", "energy_above_hull_meV_per_atom": 58, "magnetic_order": "none"}, "notes_on_the_results": {"notes": ["The remaining notes are on the crystal's structure and ground state.", "Another structure of this formula, one built by analogy with a form of Gd₂OSe₂, in space group Pnma, lies 44 meV per atom below the crystal.", "At its size, the gap in r²SCAN is typically 20 to 40% too narrow, by our tests, and can be under half the real one."]}, "run_times": {"this_property": ["r²SCAN relaxation in a fixed cell for the elastic constants, 7 runs (10 atoms, 240 k-points): from 6 s (1 step) to 38 s (5 steps) on 16 vCPUs, summing to 2.5 min."]}}